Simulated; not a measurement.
{"material": "amorphous B₆₂Ti₁₇Si₁₅Al₆ oxide", "family": "silicate glasses and oxynitrides", "design": {"base": "B", "second": "Al", "second_percent": 6, "third": "Si", "third_percent": 15, "fourth": "Ti", "fourth_percent": 17, "nitrogen": 0}, "nominal_atomic_percent": {"Al": 2.26, "B": 23.31, "O": 62.41, "Si": 5.64, "Ti": 6.39}, "method": "The learned potential PET-MAD-S 1.6 cooled 6 melts of about 102 atoms (starting temperature 3100 to 3500 K) at 84 to 96 K/ps, with its pressure corrected to DFT's, to 45% of their starting temperature, and then to 300 K in a few ps. r²SCAN+rVV10 then relaxed each glass's atoms and volume at 0 K. Springs kept the hot anions from pairing. So fast a quench leaves more disorder than a real glass has, and the composition may really crystallise or unmix. VASP then calculated the cells in r²SCAN+rVV10 at one k-point, without spin. A cell counts as relaxed if no force is over 0.15 eV/Å. A learned potential proposes how the ions follow a strain or a field, and directions in which it slides are pinned. That can leave one cell's modulus a fifth too high. The moduli are Voigt's averages, an upper bound. Neighbours are counted within 1.32 times the cation's usual distance to its three nearest anions, and their means are over the cations. The mean bond length averages each kind of bond's median. The formation energy is from the elements' crystals and molecules, whose runs had their own cutoff and k-meshes, with no correction. The electrons' responses are plain r²SCAN's. The spectrum is of independent electrons on a finer mesh, with the empty bands raised by HSE06's shift. Tauc's line is fitted where α is 30,000 to 200,000 per cm, and no gap is given where it ends well below the cells' lowest transitions. The index is at 633 nm, from ε∞ in a finite field, with that spectrum's dispersion.", "check_against_measurements": {"summary": "Against measurements on dense films and bulk glasses of oxides and oxynitrides, this method's mean error, and its root-mean-square error in a change, were: density 1% low and 5% (45 cases); Young's modulus 18% low and 21% (29 cases); index 1% high and 3% (34 cases); dielectric constant κ 3% low and 37% (76 cases); Tauc gap 13% low and 23% (31 cases, and 1 with no value). Over amorphous materials of all sorts, they were 1% high and 2% for 50 bond lengths, and 1% high and 13% for 53 coordination numbers. No formation energy or thermal conductivity was compared.", "properties": {"density": {"bar": "met", "least_change_taken_as_resolved": "12%"}, "Young's modulus": {"bar": "missed, with an error in a change of 21% (23% among films), against a bar of 11% and 64% for predicting no change", "least_change_taken_as_resolved": "26%"}, "refractive index": {"bar": "missed, with an error in a change of 4.1% among films, against a bar of 3.5% and 19% for predicting no change", "least_change_taken_as_resolved": "7%"}, "dielectric constant κ": {"bar": "missed, with an error in a change of 37% (45% among films), against a bar of 15% and 90% for predicting no change", "least_change_taken_as_resolved": "57%"}, "Tauc gap": {"bar": "missed, with an error in a change of 23%, against a bar of 9% and 39% for predicting no change", "least_change_taken_as_resolved": "26%"}, "mean bond length": {"bar": "missed, with an error in a change of 2.7% among films, against a bar of 2% and 22% for predicting no change", "least_change_taken_as_resolved": "4%"}, "mean coordination number": {"bar": "missed, with an error in a change of 13% (15% among films), against a bar of 10% and 69% for predicting no change", "least_change_taken_as_resolved": "17%"}}}, "density_g_per_cm3": {"mean": 2.32, "standard_error": 0.039, "cells": 6}, "youngs_modulus_gpa": {"mean": 42.967, "standard_error": 3.714, "cells": 5}, "refractive_index": {"mean": 1.634, "standard_error": 0.013, "cells": 3}, "static_dielectric_constant": {"mean": 5.405, "standard_error": 0.202, "cells": 3}, "tauc_gap_ev": {"mean": 4.771, "standard_error": 0.062, "cells": 3}, "mean_coordination": {"mean": 3.559, "standard_error": 0.047, "cells": 6}, "mean_bond_length_angstrom": {"mean": 1.546, "standard_error": 0.008, "cells": 6}, "formation_energy_ev_per_atom": {"mean": -2.756, "standard_error": 0.002, "cells": 6}, "reuss_lower_bound_on_youngs_modulus_gpa": 29.781, "neighbours": {"Al": {"O": {"number": 4.214, "median_distance_angstrom": 1.753}}, "B": {"O": {"number": 3.063, "median_distance_angstrom": 1.37}}, "O": {"Al": {"number": 0.155, "median_distance_angstrom": 1.753}, "B": {"number": 1.145, "median_distance_angstrom": 1.37}, "Si": {"number": 0.358, "median_distance_angstrom": 1.622}, "Ti": {"number": 0.487, "median_distance_angstrom": 1.838}}, "Si": {"O": {"number": 4.0, "median_distance_angstrom": 1.622}}, "Ti": {"O": {"number": 4.744, "median_distance_angstrom": 1.838}}}, "spectrum": {"note": "Near and below the gap it includes the defect states that so fast a quench leaves.", "photon_energy_ev": [3.8, 4.3, 4.8, 5.3, 5.8, 6.3, 6.8, 7.3, 7.8], "epsilon_2": [0.0, 0.0, 0.012, 0.248, 0.801, 1.404, 1.515, 1.44, 1.376]}, "notes_on_the_results": {"remarks": ["Cell 2 gave no elastic constants. They came out unstable, which this method's noise can cause.", "Cell 3 gave no response to a field. Its Born charges missed their sum rule by over 0.1 e an atom, as a stalled run's can, and it is left out.", "HSE06's highest filled and lowest empty levels at Γ, which may be a defect's, lie 4.59, 4.89, 4.23, 4.61 eV apart in the cells. It puts the six levels on each side of the gap 1.34 eV further apart, on average, than r²SCAN does.", "Tauc's line is fitted to the cells' mean r²SCAN spectrum of independent electrons, raised by that much, where α is 30,000 to 200,000 cm⁻¹. α first reaches 10,000 cm⁻¹ at 5.10 eV and 100,000 cm⁻¹ at 5.70 eV.", "The cells' own indices are 1.609, 1.644, 1.649, and those cells' mean density is 2.340 g/cm³."]}, "run_times": ["melt and quench on the learned potential PET-MAD-S 1.6 (with VASP's single points, to correct its pressure), 6 runs (101 to 104 atoms): 3,591 to 6,326 s each on 4 vCPUs (AMD EPYC, Intel Xeon).", "r²SCAN+rVV10 relaxation in VASP, 6 runs (101 to 104 atoms): 504 to 2,031 s each on 16 vCPUs (AMD EPYC, Intel Xeon).", "r²SCAN response to a field in VASP, 4 runs (101 to 104 atoms): 1,007 to 2,326 s each on 16 vCPUs (AMD EPYC, Intel Xeon).", "r²SCAN response to a field in VASP (again, by damped steps, as the Born charges had missed their sum rule), 2 runs (101 atoms): 1,966 to 2,981 s each on 16 vCPUs (AMD EPYC).", "r²SCAN+rVV10 force constants in VASP, 3 runs (101 to 104 atoms): 854 to 1,321 s each on 16 vCPUs (AMD EPYC).", "r²SCAN+rVV10 elastic constants in VASP, 5 runs (101 to 104 atoms): 818 to 1,659 s each on 16 vCPUs (AMD EPYC, Intel Xeon).", "HSE06 levels in VASP, 4 runs (101 to 104 atoms): 92 to 183 s each on 16 vCPUs (AMD EPYC, Intel Xeon).", "r²SCAN optical spectrum in VASP, 4 runs (101 to 104 atoms): 541 to 846 s each on 16 vCPUs (AMD EPYC, Intel Xeon).", "r²SCAN+rVV10 elastic constants in VASP, with no result: 1,307 s on 16 vCPUs (AMD EPYC).", "r²SCAN response to a field in VASP (again, by damped steps, as the Born charges had missed their sum rule), with no result: 2,835 s on 16 vCPUs (AMD EPYC)."]}